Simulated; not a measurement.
{"formula": "MgCr4Se8", "space_group": "F-43m", "property": "relaxed structure and formation energy", "method": {"name": "r²SCAN", "program": "dft", "known_error": "On magnetic metals in our tests, it missed measured formation enthalpies by 0.08 eV per atom and volumes by 2% on average. Its competing phases and elements may have used any of our builds. Put on one zero, their energies agreed within 0.13 meV per atom in nine of ten, but about one magnetic run in fifty ended in another state."}, "notes": ["A learned potential took the relaxation's first steps, and DFT finished it. No distortion of lower symmetry was looked for, except any that an order of spins or orbitals brings, so the crystal may be unstable against one.", "The hull is built from a list of measured and predicted phases of these elements, in the same method. Most of those were relaxed by a learned potential and then loosely by DFT, which in a few left the potential's cell as it was.", "In our tests the cohesive energies of 22 transition metals missed by 0.4 eV per atom on average, and a compound carries its elements' errors in proportion.", "The states at the Fermi level are averaged over about 0.1 eV.", "A label such as Se1 counts that element's sites, in the structure's order.", "The formation energy is relative to hcp Mg, antiferromagnetic bcc Cr and trigonal Se.", "Without a U, r²SCAN can turn an insulating sulfide or selenide with moments into a metal, as r²SCAN did GaV₄S₈ in our tests, though most such metals had no gap in HSE06 either.", "r²SCAN can give a metal moments that are too large, or that the real one lacks, and can choose the wrong order."], "structure": {"cell": {"a": 10.46}, "sites": [["Mg", "4a", 0, 0, 0], ["Cr", "16e", 0.3815, 0.3815, 0.3815], ["Se", "16e", 0.1378, 0.1378, 0.1378], ["Se", "16e", 0.6205, 0.6205, 0.6205]], "relaxed_in": "r²SCAN", "before_relaxation": {"source": "a calculated one from the Alexandria database", "space_group": "F-43m", "cell": {"a": 10.48}, "sites": [["Mg", "4a", 0, 0, 0], ["Cr", "16e", 0.3829, 0.3829, 0.3829], ["Se", "16e", 0.1388, 0.1388, 0.1388], ["Se", "16e", 0.6208, 0.6208, 0.6208]]}}, "values": {"formation_energy_eV_per_atom": -0.831, "energy_above_hull_meV_per_atom": 46, "cohesive_energy_eV_per_atom": 3.59, "band_gap_eV": 0.0, "states_at_fermi_level_per_eV_per_atom": 0.16, "unenhanced_sommerfeld_coefficient_mJ_per_K2_per_mol_of_atoms": 0.37, "density_g_per_cm3": 5.02, "volume_Å3_per_atom": 22.01, "magnetic_order": "ferromagnetic", "kind_of_order_is_decided_in_this_method": true, "net_moment_μB_per_formula_unit": 10.0, "dimensions_of_bonding": 3, "is_polar": false, "nearest_neighbours_Å": {"Cr–Se": 2.5, "Mg–Se": 2.5}, "neighbours": {"Mg": "4 Se at 2.50 Å [MgSe₄ tetrahedron]", "Cr": "6 Se (3 at 2.50 and 3 at 2.57 Å) [CrSe₆ octahedron, angles 81 to 94°]", "Se1": "1 Mg at 2.50 Å and 3 Cr at 2.57 Å", "Se2": "3 Cr at 2.50 Å"}, "shortest_distances_of_other_pairs_Å": {"Cr–Cr": 3.5}, "lowest_mixture_of_other_formulas": [{"formula": "MgCr2Se4", "space_group": "Fd-3m", "share_of_atoms": 0.538, "formation_energy_eV_per_atom": -1.033, "structure_is_from": "the Materials Project"}, {"formula": "Cr2Se3", "space_group": "R-3", "share_of_atoms": 0.385, "formation_energy_eV_per_atom": -0.834, "structure_is_from": "the Materials Project"}, {"formula": "Se", "share_of_atoms": 0.077}], "energy_above_that_mixture_meV_per_atom": 46}, "notes_on_the_results": {"notes": ["Through its 4 Se, Mg shares corners with 12 Cr. Through its 6 Se, Cr shares edges with 6 Cr, and corners with 3 Mg.", "Another structure of this formula, one built by analogy in space group R-3m, lies 1 meV per atom above the crystal, which counts as a tie, and has nearly the same volume.", "The relaxed crystal is itself among the listed phases, one from Alexandria.", "It has no gap, as the valence and conduction bands overlap, by at least 0.39 eV."]}, "run_times": {"relaxation_and_ground_state": ["The learned potential PET-OMat, first guess at the structure, which DFT may not use (13 atoms): 6 s on 4 vCPUs (AMD EPYC).", "r²SCAN single point, 4 runs (13 atoms): from 13 s (3×3×3 k-mesh, spin-polarised) to 54 s (7×7×7 k-mesh, spin-polarised) on 4 vCPUs (AMD EPYC), summing to 1.8 min.", "r²SCAN single point, 6 runs (spin-polarised): from 22 s (13 atoms, 6×6×6 k-mesh, light settings) to 50 s (26 atoms, 196 k-points) on 16 vCPUs (AMD EPYC), summing to 3.0 min.", "r²SCAN relaxation, 2 runs (spin-polarised): 16 s (13 atoms, 5×5×5 k-mesh, 5 steps) and 89 s (26 atoms, 196 k-points, 4 steps) on 16 vCPUs (AMD EPYC).", "r²SCAN single point with band energies, 3 runs (13 atoms, 7×7×7 k-mesh, spin-polarised): from 23 s (bands at 12 k-points) to 43 s (bands at 108 k-points) on 16 vCPUs (AMD EPYC), summing to 99 s.", "Together these used 1.8 vCPU-hours."]}}